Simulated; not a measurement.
{"step": "SiBrN(CH3)2* → N(CH3)2* + SiBr*", "face": "ZrSi₂(021)", "about": "Part of a network of reactions for the thermal atomic layer deposition of ZrSi2 on itself. The slab was cut from the crystal at rev-vdW-DF2's lattice (a = 3.698, b = 14.789, c = 3.674 Å), and is 8.9 Å thick, with its lowest 56% of atoms held and Si outermost. In rev-vdW-DF2 it had the lowest surface energy, by only 2.8%, of 36 endings of 9 low-index faces that aren't polar, each in its smallest cell, at chemical potentials midway between those of the film's equilibria with its two neighbouring solids. In rev-vdW-DF2's tests of this slab with Cl, CO and an adatom, a finer k-mesh than the energies' moved an energy of adsorption by up to 0.02 eV (1.3%), a wider cell (where the site was the same) by 0.03 eV (2.3%), and more held layers by 0.10 eV (7.1%), where the percentages are of those energies' mean size. By rev-vdW-DF2's static energies this ending would take up more Si even at the film's Si-poor limit, so a lone fragment here binds to a face that would probably be partly covered.", "method": "Plane-wave PAW DFT in our DFT code. rev-vdW-DF2 made the structures and vibrations, from starts that learned potentials proposed, and r²SCAN+rVV10, optB88-vdW and RPBE are single points on those structures. optB88-vdW is close kin to rev-vdW-DF2, so their agreement shows little, and RPBE has no dispersion, so it binds large fragments too weakly. A star marks what is adsorbed. Each fragment is alone in its cell on a clean face, where a film that grows is crowded and rough. Energies are electronic, with no zero-point energy unless they say so. The slab is Zr18Si36, with its lowest 30 atoms held, in a cell of 0.92 nm² by 25 Å, with a dipole correction. Its k-mesh is 2×2 shifted for structures and 3×3 for energies, which are extrapolated from a Gaussian smearing of 0.2 eV. Each energy had a search for lower electronic states. rev-vdW-DF2's also tested for a magnet, and the other methods have spin only where it found one. Wavenumbers are with the slab held still, so by the reduced mass the stretch of a bond to one of its atoms is too low, by up to about half where that atom is much the lighter. Reactants and products are each at their lowest found, and apart, from runs that aren't among those timed here. Atoms count as bonded within 1.22 times the sum of their covalent radii plus 0.1 Å, and hollows of different stacking aren't told apart.", "search": "The learned potential PET-MAD began 18 scans and 40 guesses with the bonds half made, and refined the lowest, which it also tried at 24 other places. Another learned potential climbed from 32 copies of the lowest tops. DFT tried 4 of the lowest paths, and a lower one may exist. Moves between sites and conformers are taken to be faster than the step. One calculator jumped between all these structures, which is the likely cause of any warning on its trajectory's energy.", "known_errors": ["Against 15 barriers of small molecules on Ru, Rh, Ir and NiAl, derived from measurements (three are those of functionals that match molecular beams, one of them RPBE), the mean absolute error was 0.41 eV (46% of the mean size) in rev-vdW-DF2, 0.50 (55%) in r²SCAN+rVV10, 0.35 (39%) in optB88-vdW and 0.16 (18%) in RPBE. On average rev-vdW-DF2 put the 7 from the gas 0.56 eV (77%) too low, the 5 splittings on the surface 0.29 eV (31%) too low and the 3 recombinations 0.28 eV (22%) too high. In rev-vdW-DF2, 29 differences between them of over 0.2 eV (0.87 on average) were 58% off, and 86% had the right sign. So rev-vdW-DF2 missed our pass mark (0.2 eV and 25%, with differences under 50% off and 85% right in sign). RPBE met it. Trends between faces are barely tested. No measured case had a halogen, a precursor or a large ligand, or was on Mo or a silicide.", "A random 162 steps were searched again on PET-MAD alone, about three times as hard and from another seed. In rev-vdW-DF2 its top was over 0.1 eV lower (about 14% of a typical barrier) in 24, and that much higher in 11. Only 10 of the lower ones were converged saddles that lead to the products, and those were at most 0.5 eV lower.", "As a test of the program alone, VASP made r²SCAN+rVV10 single points on the same structures for 1099 steps of smaller fragments without spin. Its barriers differed from our DFT code's by a mean 0.004 eV (0.6% of their mean size), and by at most 0.03."], "outcome": "The top is a saddle that was converged on DFT's forces, with a negative curvature along its mode. DFT relaxations from its two sides gave the structures before and after it. Those could stop at 0.05 eV/Å, so either may be a shelf and no true minimum.", "top_above_the_reactants_eV": {"rev-vdW-DF2": 0.42, "r²SCAN+rVV10": 0.52, "optB88-vdW": 0.45, "RPBE": 0.58, "range": "0.16 eV, 32% of their mean size (0.10 eV without RPBE)"}, "reaction_energy_eV": {"rev-vdW-DF2": -0.78, "r²SCAN+rVV10": -0.78, "optB88-vdW": -0.67, "RPBE": -0.64, "range": "0.14 eV, 20% of their mean size (0.11 eV without RPBE)", "signs": "agree"}, "rates": {"about": "By transition-state theory, at kT/h over the highest in free energy of the top and the two sides, with no tunnelling, diffusion or count of equivalent paths. Where two fragments meet, a constant is per site, and is to be multiplied by both coverages. The adsorbate's atoms vibrate harmonically on a rigid slab, with imaginary modes and those under 50 cm⁻¹ raised to that, which understates the entropy of what is loosely bound.", "°C": [200, 300, 400], "forward": {"rev-vdW-DF2_zero_point_change_to_the_top_eV": -0.02, "rev-vdW-DF2_prefactor_over_the_top_at_300_°C_per_s": "8.6e+11", "log10_rate_constant_per_s": {"rev-vdW-DF2": [7.7, 8.5, 9.0], "r²SCAN+rVV10": [6.6, 7.6, 8.2], "optB88-vdW": [7.4, 8.2, 8.7], "RPBE": [6.0, 7.0, 7.8], "range": [1.7, 1.5, 1.2], "range_without_RPBE": [1.1, 0.9, 0.8]}}, "backward": {"rev-vdW-DF2_zero_point_change_to_the_top_eV": -0.03, "rev-vdW-DF2_prefactor_over_the_top_at_300_°C_per_s": "1.2e+13", "log10_rate_constant_per_s": {"rev-vdW-DF2": [0.6, 2.8, 4.4], "r²SCAN+rVV10": [-0.5, 1.9, 3.6], "optB88-vdW": [1.5, 3.5, 5.0], "RPBE": [0.4, 2.7, 4.2], "range": [2.0, 1.6, 1.4], "range_without_RPBE": [2.0, 1.6, 1.4]}}}, "in_rev-vdW-DF2": {"apart": {"SiBrN(CH3)2*": "Si to 2 Si and 1 Zr", "N(CH3)2*": "N to 1 Si and 1 Zr", "SiBr*": "Si to 3 Si and 2 Zr"}, "along_the_path": {"before": {"eV_against_the_top_on_the_structures_mesh": -0.34, "parting_N5–Si10_Å": 1.93, "bonded": "N to 1 Si; Si to 2 Si and 1 Zr"}, "top": {"eV_against_the_top_on_the_structures_mesh": 0.0, "parting_N5–Si10_Å": 2.6, "bonded": "N to 1 Si; Si to 2 Si and 1 Zr"}, "after": {"eV_against_the_top_on_the_structures_mesh": -0.49, "parting_N5–Si10_Å": 4.0, "bonded": "N to 1 Si; Si to 2 Si and 2 Zr"}}, "at_the_top": {"bonds_to_the_slab_Å": {"N5–Si(s)": [1.83], "Si10–Si(s)": [2.33, 2.77], "Si10–Zr(s)": [2.61]}, "own_bonds_Å": {"C1–N5": 1.47, "N5–C6": 1.47, "Si10–Br11": 2.25}, "bader_charge_e": -0.76, "bader_charges_e": {"C1": 0.28, "N5": -1.35, "C6": 0.3, "Si10": 0.57, "Br11": -0.63}, "work_function_eV": {"clean": 4.95, "with_it": 4.36}, "d_band_centre_of_the_bonded_atoms_when_clean_eV": 1.29, "largest_move_of_a_slab_atom_Å": 0.15, "wavenumbers_cm-1": "187i 38 42 85 97 120 129 207 240 251 270 278 322 460 505 902 1017 1066 1117 1120 1203 1375 1399 1420 1430 1438 1447 2855 2885 2926 2954 2956 2984", "structure_Å": "C1 0.00 0.00 1.91; H2 -1.00 -0.47 2.01; H3 -0.08 0.91 1.29; H4 0.33 0.32 2.91; N5 0.99 -0.92 1.33; C6 1.15 -2.09 2.21; H7 1.45 -1.76 3.21; H8 1.92 -2.76 1.81; H9 0.20 -2.66 2.30; Si10 3.34 0.15 1.00; Br11 3.72 0.42 3.21; Si(s) 0.89 -1.25 -0.47; Zr(s) 3.54 -0.89 -1.38; Si(s) 2.82 1.94 -0.40; Si(s) 5.92 -0.25 0.05"}}, "run_times": ["a search for a fragment's poses with the learned potential PET-MAD (65 atoms): 410 s on 16 vCPUs (AMD EPYC).", "a search for a step's saddles with the learned potential PET-MAD (65 atoms): 636 s on 16 vCPUs (AMD EPYC).", "rev-vdW-DF2 search for a saddle and its ends in our DFT code, with the learned potential PET-MAD choosing the steps, 2 runs (65 atoms): 257 to 317 s each on 16 vCPUs (AMD EPYC).", "rev-vdW-DF2 relaxation of a slab in our DFT code (54 atoms): 18 s on 16 vCPUs (AMD EPYC).", "rev-vdW-DF2 single point on a slab in our DFT code, with a search for lower electronic states, 3 runs (54 to 65 atoms): 11 to 389 s each on 16 vCPUs (AMD EPYC, Intel Xeon).", "r²SCAN+rVV10 single point on a slab in our DFT code, with a search for lower electronic states, 2 runs (54 to 65 atoms): 59 to 105 s each on 16 vCPUs (AMD EPYC, Intel Xeon).", "optB88-vdW single point on a slab in our DFT code, with a search for lower electronic states, 2 runs (54 to 65 atoms): 34 to 50 s each on 16 vCPUs (Intel Xeon).", "RPBE single point on a slab in our DFT code, with a search for lower electronic states, 2 runs (54 to 65 atoms): 16 to 80 s each on 16 vCPUs (AMD EPYC, Intel Xeon).", "searches for saddles and their ends with a learned potential, and not DFT (65 atoms): 29 s on one shared H100.", "rev-vdW-DF2 force constants of an adsorbate by finite differences in our DFT code, 2 runs (65 atoms): 252 to 928 s each on 16 vCPUs (AMD EPYC, Intel Xeon)."]}